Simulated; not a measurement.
{"formula": "BaAu4As3", "space_group": "P4/mmm", "property": "plasma frequency and Fermi velocity", "method": {"name": "r²SCAN", "program": "The DFT code and BoltzTraP2 26.3.1", "known_error": "In our tests on 28 metals, its plasma frequencies missed the measured ones by 13% in the median and were mostly too high, most of all in the magnets Fe and FeSn, at 1.7 and 2.6 times the measured."}, "notes": ["BoltzTraP2 interpolated the bands from 720 irreducible k-points. The sums over the Fermi surface are at 300 K, without spin–orbit coupling. The plasma frequency is Drude's, unscreened. All electrons are taken to have one mean free path λ, which isn't calculated. Correlations that make electrons heavier are left out."], "structure": {"cell": {"a": 4.702, "c": 8.017}, "sites": [["Ba", "1a", 0, 0, 0], ["Au", "4i", 0, 0.5, 0.3198], ["As", "1b", 0, 0, 0.5], ["As", "2h", 0.5, 0.5, 0.1588]], "relaxed_in": "r²SCAN", "starting_structure": "a calculated one from the Alexandria database"}, "values": {"plasma_frequency_eV": 3.6, "rms_fermi_velocity_1e5_m_per_s": 6.23, "resistivity_times_mean_free_path_1e-16_ohm_m2": 24.4, "lowest_plasma_frequency_eV": 3.19, "highest_plasma_frequency_eV": 3.79, "resistivity_times_mean_free_path_along_best_axis_1e-16_ohm_m2": 22.6, "resistivity_times_mean_free_path_along_worst_axis_1e-16_ohm_m2": 29.1}, "ground_state": {"method": "r²SCAN", "program": "dft", "energy_above_hull_meV_per_atom": 152, "magnetic_order": "none"}, "notes_on_the_results": {"notes": ["The plasma frequency is 3.79 eV in the ab plane and 3.19 along c, with a root mean square of 3.60. On their own k-mesh, these sums have 0.28 states per eV and atom at the Fermi level.", "The resistivity times λ is 22.6 × 10⁻¹⁶ Ω m² in the ab plane and 29.1 along c, with a harmonic mean of 24.4."]}, "run_times": {"this_property": ["r²SCAN single point with band energies, 2 runs (8 atoms, 294 k-points): 16 s (bands at 50 k-points) and 38 s (bands at 126 k-points) on 4 vCPUs (Intel Xeon).", "r²SCAN single point with band energies, 5 runs (8 atoms, 294 k-points): from 10 s (bands at 288 k-points) to 15 s (bands at 320 k-points) on 16 vCPUs, summing to 62 s.", "BoltzTraP2, band interpolation and Boltzmann transport, 4 runs (8 atoms, 4 bands): from 4 s (50 irreducible k-points) to 7 s (720 irreducible k-points) on 4 vCPUs (AMD EPYC), summing to 20 s.", "Together these used 21 vCPU-minutes."]}}